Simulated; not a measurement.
{"material": "amorphous Ge₄₇Se₂₈Te₂₅", "family": "infrared chalcogenide glasses", "design": {"base": "Ge", "second": "Te", "second_percent": 25, "third": "Se", "third_percent": 28, "fourth": null, "fourth_percent": 0}, "nominal_atomic_percent": {"Ge": 47.0, "Se": 28.0, "Te": 25.0}, "method": "One cell of this glass, which learned potentials quenched from the melt and DFT then relaxed. One cell's values scatter about the glass's. The melts were cooled under a load, which was chosen to bring six trial glasses near their measured densities. So fast a quench leaves more disorder than a real glass has, and the composition may really crystallise or unmix. VASP then calculated the cells in r²SCAN+rVV10 at one k-point, without spin. A cell counts as relaxed if no force is over 0.15 eV/Å. A learned potential proposes how the ions follow a strain or a field, and directions in which it slides are pinned. That can leave one cell's modulus a fifth too high. The moduli are Voigt's averages, an upper bound. Neighbours are counted within 0.4 Å of the sum of their covalent radii but not across four-membered rings, and their means are over the atoms. The mean bond length averages each kind of bond's median. The formation energy is from the elements' crystals and molecules, whose runs had their own cutoff and k-meshes, with no correction. The electrons' responses are plain r²SCAN's. The spectrum is of independent electrons on a finer mesh, with the empty bands raised by HSE06's shift. Tauc's line is fitted where α is 100,000 to 400,000 per cm. The index is at 1550 nm, from that spectrum alone. The index leaves out the defects' absorption, below the Tauc gap or under 0.25 eV in r²SCAN. A nearly gapless cell's index can be a fifth from the others'.", "check_against_measurements": {"summary": "Against measurements on chalcogenide films and glasses, this method's mean error, and its root-mean-square error in a change, were: density 3% low and 4% (32 cases, and 1 with no value); Young's modulus 14% low and 20% (32 cases); index 7% high and 11% (18 cases); dielectric constant κ 4% high and 24% (8 cases, and 2 with no value); Tauc gap 22% low and 29% (27 cases). Over amorphous materials of all sorts, they were 1% high and 2% for 50 bond lengths, and 1% high and 13% for 53 coordination numbers. Between like materials the Tauc gap did no better than predicting no change. There were too few cases to judge dielectric constant κ. No formation energy or thermal conductivity was compared.", "properties": {"density": {"bar": "met", "least_change_taken_as_resolved": "10%"}, "Young's modulus": {"bar": "missed, with an error in a change of 20%, against a bar of 13% and 44% for predicting no change", "least_change_taken_as_resolved": "22%"}, "refractive index": {"bar": "missed, with an error in a change of 11%, against a bar of 3.5% and 22% for predicting no change", "least_change_taken_as_resolved": "13%"}, "mean bond length": {"bar": "missed, with an error in a change of 2.7% among films, against a bar of 2% and 22% for predicting no change", "least_change_taken_as_resolved": "4%"}, "mean coordination number": {"bar": "missed, with an error in a change of 13% (15% among films), against a bar of 10% and 69% for predicting no change", "least_change_taken_as_resolved": "17%"}}, "failed": {"Tauc gap, between like materials": "an error in a change of 29%, against a bar of 9% and 24% for predicting no change"}}, "atoms_in_the_cell": {"Ge": 47, "Se": 28, "Te": 25}, "density_g_per_cm3": 5.12, "youngs_modulus_gpa": 30.609, "mean_coordination": 2.92, "mean_bond_length_angstrom": 2.558, "formation_energy_ev_per_atom": -0.054, "bulk_modulus_gpa": 24.133, "shear_modulus_gpa": 11.877, "failures": [], "structure_from_the_learned_potential": {"cubic_cell_side_angstrom": 14.206, "positions_angstrom": {"Ge": [[8.414, 7.168, 7.053], [14.026, 6.923, 3.805], [10.371, 1.352, 4.873], [8.151, 10.137, 2.224], [14.173, 13.484, 10.289], [7.137, 10.824, 11.625], [13.884, 13.389, 6.547], [9.892, 12.225, 9.406], [1.128, 7.084, 1.537], [9.68, 13.863, 2.215], [9.1, 7.526, 3.221], [13.092, 12.48, 1.394], [3.03, 1.452, 5.04], [2.248, 12.315, 0.317], [4.911, 4.258, 7.065], [7.474, 0.813, 8.217], [13.15, 2.678, 12.232], [12.518, 4.364, 9.384], [3.964, 0.161, 12.378], [10.222, 4.494, 12.91], [7.489, 10.875, 6.472], [6.824, 5.162, 0.544], [12.313, 13.972, 4.54], [2.393, 9.931, 3.245], [6.298, 7.63, 8.231], [6.436, 13.302, 11.413], [7.917, 9.123, 13.276], [4.478, 6.842, 6.748], [13.388, 10.505, 13.634], [3.526, 4.013, 2.51], [2.096, 6.442, 7.824], [1.7, 3.38, 5.762], [5.485, 3.559, 11.218], [5.918, 10.099, 8.34], [11.281, 1.52, 1.258], [6.954, 1.94, 12.559], [12.469, 4.562, 4.461], [0.345, 5.967, 12.14], [12.414, 11.796, 9.764], [13.785, 0.305, 12.506], [10.574, 4.742, 6.211], [5.965, 7.227, 10.646], [11.375, 7.226, 0.56], [13.411, 8.262, 9.249], [3.088, 0.381, 8.643], [4.376, 9.935, 4.758], [5.602, 13.866, 1.638]], "Se": [[11.669, 7.877, 2.961], [2.813, 1.698, 2.701], [4.572, 12.033, 0.26], [8.718, 10.187, 9.883], [2.576, 3.931, 8.017], [5.868, 4.203, 2.729], [6.472, 8.853, 0.915], [13.333, 0.684, 2.532], [8.408, 3.067, 14.177], [10.287, 6.133, 8.163], [0.444, 3.665, 10.66], [8.338, 0.386, 4.076], [0.727, 9.077, 4.664], [11.048, 2.763, 11.114], [1.431, 10.943, 12.833], [2.433, 5.187, 4.412], [2.204, 12.741, 10.035], [5.092, 1.576, 14.147], [2.985, 8.595, 1.414], [12.485, 9.972, 11.277], [9.058, 5.8, 1.471], [4.376, 5.693, 11.532], [1.526, 0.406, 13.938], [10.644, 3.135, 3.319], [13.644, 2.723, 5.661], [13.848, 7.96, 13.974], [3.565, 2.125, 10.87], [1.59, 12.135, 2.6]], "Te": [[13.784, 6.337, 7.139], [8.854, 0.067, 10.69], [9.518, 9.278, 6.024], [13.787, 1.043, 8.444], [2.259, 4.945, 0.399], [10.19, 9.742, 0.174], [5.5, 13.142, 8.865], [11.613, 13.432, 13.402], [12.666, 4.171, 0.091], [13.285, 10.944, 7.45], [8.305, 5.468, 5.034], [4.854, 9.586, 11.164], [6.159, 11.773, 4.33], [12.159, 6.507, 11.009], [3.47, 9.924, 7.191], [10.07, 2.351, 7.224], [7.945, 12.734, 0.607], [1.705, 7.649, 10.212], [6.773, 3.848, 8.949], [5.441, 1.934, 5.868], [11.201, 11.837, 3.344], [5.383, 7.57, 4.359], [2.321, 13.293, 5.921], [9.172, 12.899, 6.948], [8.255, 6.945, 11.842]]}}, "structure_relaxed_by_dft": {"cubic_cell_side_angstrom": 14.193, "positions_angstrom": {"Ge": [[8.292, 7.082, 7.181], [0.407, 6.709, 3.644], [10.408, 1.418, 4.865], [8.223, 10.118, 2.242], [14.185, 13.487, 10.212], [7.096, 10.729, 11.647], [13.822, 13.437, 6.512], [9.909, 12.09, 9.401], [1.518, 7.145, 1.411], [9.703, 13.866, 2.221], [8.761, 7.516, 3.487], [13.13, 12.462, 1.357], [3.019, 1.497, 4.981], [2.283, 12.294, 0.25], [5.08, 4.287, 6.901], [7.514, 0.845, 8.143], [13.189, 2.583, 12.185], [12.419, 4.344, 9.495], [4.008, 0.094, 12.34], [10.413, 4.549, 13.022], [7.586, 10.802, 6.467], [6.668, 5.082, 0.395], [12.309, 13.986, 4.512], [2.47, 10.071, 3.169], [6.248, 7.799, 8.351], [6.374, 13.236, 11.348], [7.883, 9.049, 13.329], [4.233, 7.445, 6.956], [13.451, 10.343, 13.636], [3.562, 4.027, 2.44], [2.009, 6.399, 7.819], [1.672, 3.382, 5.74], [5.478, 3.526, 11.14], [6.069, 10.336, 8.492], [11.271, 1.55, 1.298], [6.996, 1.942, 12.488], [12.379, 4.824, 4.421], [0.21, 5.931, 12.382], [12.441, 11.762, 9.755], [13.811, 0.222, 12.451], [10.481, 4.784, 6.27], [5.859, 7.164, 10.675], [10.859, 6.839, 0.804], [13.237, 8.21, 9.229], [3.061, 0.66, 8.669], [4.395, 10.113, 4.715], [5.598, 13.826, 1.579]], "Se": [[11.232, 7.328, 3.244], [2.776, 1.753, 2.633], [4.628, 11.992, 0.148], [8.786, 10.019, 9.967], [2.615, 3.949, 7.94], [5.88, 4.206, 2.692], [6.462, 8.892, 1.012], [13.342, 0.68, 2.515], [8.377, 3.14, 14.102], [10.138, 6.075, 8.315], [0.418, 3.656, 10.626], [8.376, 0.414, 4.089], [0.849, 8.958, 4.495], [11.007, 2.769, 11.186], [1.41, 10.988, 12.706], [2.525, 5.225, 4.391], [2.251, 12.839, 9.926], [5.121, 1.567, 14.092], [3.114, 8.913, 1.233], [12.544, 9.887, 11.237], [8.729, 5.798, 1.653], [4.15, 5.55, 11.078], [1.564, 0.409, 13.874], [10.621, 3.214, 3.309], [13.651, 2.769, 5.468], [13.824, 7.81, 0.013], [3.515, 2.097, 10.885], [1.746, 12.299, 2.598]], "Te": [[13.743, 6.392, 7.002], [8.818, 14.188, 10.618], [9.553, 9.073, 6.086], [13.721, 1.09, 8.397], [2.684, 5.073, 0.209], [10.189, 9.494, 0.233], [5.394, 13.349, 8.79], [11.611, 13.367, 13.379], [12.962, 4.127, 0.071], [13.312, 10.969, 7.375], [8.053, 5.33, 5.227], [4.779, 9.434, 11.409], [6.278, 11.843, 4.361], [12.062, 6.512, 11.121], [3.525, 10.049, 7.214], [10.186, 2.348, 7.255], [7.986, 12.748, 0.597], [1.612, 7.726, 10.061], [6.856, 3.686, 8.919], [5.447, 1.809, 5.807], [11.204, 11.833, 3.311], [5.16, 7.64, 4.494], [2.204, 13.345, 5.812], [9.307, 12.784, 6.924], [8.12, 6.808, 11.94]]}}, "run_times": ["melt and quench on a learned NEP in LAMMPS, and an anneal on PET-MAD-S 1.6, 6 runs (100 atoms): 1,169 to 1,433 s each on 4 vCPUs (AMD EPYC).", "r²SCAN+rVV10 relaxation in VASP, 6 runs (100 atoms): 420 to 2,154 s each on 16 vCPUs (AMD EPYC, Intel Xeon).", "r²SCAN response to a field in VASP, with no result, 2 runs: 71 to 86 s each on 16 vCPUs (AMD EPYC, Intel Xeon).", "r²SCAN+rVV10 elastic constants in VASP, 6 runs (100 atoms): 678 to 1,641 s each on 16 vCPUs (AMD EPYC, Intel Xeon).", "HSE06 levels in VASP, 4 runs (100 atoms): 171 to 275 s each on 16 vCPUs (AMD EPYC, Intel Xeon).", "r²SCAN optical spectrum in VASP, 4 runs (100 atoms): 574 to 802 s each on 16 vCPUs (AMD EPYC).", "r²SCAN response to a field in VASP, 2 runs (100 atoms): 1,904 to 4,214 s each on 16 vCPUs (AMD EPYC).", "r²SCAN+rVV10 force constants in VASP, 2 runs (100 atoms): 427 to 627 s each on 16 vCPUs (AMD EPYC, Intel Xeon)."]}